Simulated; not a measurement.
{"formula": "NiC6N2H4Br2", "space_group": "Pmc2_1", "property": "phonon spectrum", "method": {"name": "harmonic phonons by finite displacements in r²SCAN+rVV10", "program": "The DFT code for the forces and phonopy 4.13 for the interpolation, with our own scripts for the force constants and sums", "known_error": "In our tests of r²SCAN on magnetic insulators, mostly with a U, the highest optical frequency at Γ, without any longitudinal shift, was typically 1% from the measured one and at worst 35% (17 crystals), and the entropy, which lacks the spins' part, up to 22% too low (4)."}, "notes": ["The force constants are from frozen waves at 8 distinct wavevectors, on a superlattice that is at least 7 Å across.", "The LO–TO splitting is from Born charges and ε∞ found by perturbation theory with PBEsol+U, on the crystal as relaxed in PBEsol+U, with a U of 6.2 eV on Ni, so the longitudinal modes and the highest frequency are less sure than the rest.", "The sums over the modes are given whether or not the crystal survives to each temperature, and leave out anharmonicity, thermal expansion and the spins' part.", "An instability between the calculated wavevectors could be missed, as could a weak one to a uniform strain.", "The Debye temperature is that of a Debye spectrum with the same mean frequency, and can lie far from the usual one, which rests on the sound waves.", "The dispersion's lines are in the reciprocal axes of the conventional cell, and run from Γ up to the wave that doubles the primitive cell. A point with * is interpolated, which is least sure for the lowest branches, and can make a real mode imaginary. At ζ = 0 the longitudinal modes have their shift for that direction. On a superlattice under 10 Å across, a low mode with * can be off by half or more, as one was in our test of HfVGe.", "Wavevectors q are in the reciprocal axes of the conventional cell.", "The remaining notes are on the crystal's structure and ground state.", "Without a U, the gap in r²SCAN+rVV10 of a compound with moments on an open d shell can be several times too narrow.", "r²SCAN+rVV10 can choose the wrong magnetic order, or give one to a crystal that really has none."], "caution": "Some of these results are doubtful; see the notes after them.", "structure": {"cell": {"a": 3.682, "b": 7.131, "c": 15.83}, "sites": [["Ni", "2a", 0, 0.101, 0], ["C", "2a", 0, 0.1426, 0.3364], ["C", "2a", 0, 0.1591, 0.1841], ["C", "2a", 0, 0.2517, 0.2617], ["C", "2a", 0, 0.4394, 0.1123], ["C", "2a", 0, 0.448, 0.2637], ["C", "2a", 0, 0.459, 0.6872], ["N", "2a", 0, 0.0492, 0.3958], ["N", "2a", 0, 0.2512, 0.1108], ["H", "2a", 0, 0.0078, 0.1807], ["H", "2a", 0, 0.3077, 0.684], ["H", "2a", 0, 0.4772, 0.8233], ["H", "2a", 0, 0.4906, 0.5517], ["Br", "2b", 0.5, 0.1172, 0.5569], ["Br", "2b", 0.5, 0.311, 0.9386]], "relaxed_in": "r²SCAN+rVV10", "starting_structure": "a measured one from the Crystallography Open Database"}, "values": {"has_imaginary_modes": null, "highest_frequency_cm-1": 3221, "optical_frequencies_at_gamma_cm-1": [13, 33, 53, 56, 69, 71, 82, 96, 105, 112, 114, 116, 116, 133, 137, 150, 155, 162, 164, 172, 175, 178, 187, 208, 238, 238, 239, 242, 259, 276, 302, 381, 382, 429, 433, 521, 523, 566, 568, 570, 572, 666, 667, 697, 697, 802, 802, 821, 823, 907, 907, 969, 970, 999, 999, 1049, 1049, 1073, 1073, 1142, 1143, 1211, 1211, 1243, 1244, 1321, 1321, 1356, 1356, 1437, 1437, 1501, 1502, 1593, 1594, 1622, 1624, 2328, 2329, 3183, 3184, 3202, 3202, 3213, 3213, 3221, 3221], "frequencies_at_zone_boundary_cm-1": {"q = (0, 1/2, 0)": [3, 10, 29, 40, 43, 57, 61, 65, 75, 77, 99, 100, 116, 118, 121, 124, 132, 139, 146, 158, 158, 168, 175, 178, 178, 187, 208, 238, 240, 241, 244, 257, 277, 304, 377, 377, 427, 432, 521, 523, 565, 567, 570, 572, 662, 662, 695, 695, 804, 805, 820, 821, 910, 910, 969, 970, 998, 998, 1051, 1053, 1069, 1069, 1141, 1142, 1218, 1222, 1244, 1244, 1322, 1323, 1358, 1358, 1438, 1440, 1496, 1496, 1592, 1592, 1624, 1624, 2328, 2328, 3183, 3184, 3202, 3202, 3214, 3214, 3219, 3219], "q = (0, 0, 1/2)": [9, 9, 24, 24, 49, 49, 55, 55, 76, 76, 100, 100, 114, 114, 115, 115, 137, 137, 155, 155, 159, 159, 175, 175, 182, 182, 223, 223, 239, 239, 249, 249, 292, 292, 381, 381, 431, 431, 522, 522, 567, 567, 571, 571, 667, 667, 697, 697, 802, 802, 822, 822, 907, 907, 969, 969, 999, 999, 1049, 1049, 1073, 1073, 1143, 1143, 1211, 1211, 1244, 1244, 1321, 1321, 1356, 1356, 1437, 1437, 1502, 1502, 1593, 1593, 1624, 1624, 2329, 2329, 3184, 3184, 3202, 3202, 3213, 3213, 3220, 3220], "q = (0, 1/2, 1/2)": [21, 21, 27, 27, 47, 47, 59, 59, 82, 82, 101, 101, 119, 119, 120, 120, 135, 135, 155, 155, 158, 158, 176, 176, 182, 182, 223, 223, 239, 239, 250, 250, 294, 294, 377, 377, 429, 429, 522, 522, 566, 566, 571, 571, 662, 662, 695, 695, 804, 804, 820, 820, 910, 910, 969, 969, 998, 998, 1052, 1052, 1069, 1069, 1142, 1142, 1220, 1220, 1244, 1244, 1323, 1323, 1358, 1358, 1439, 1439, 1496, 1496, 1592, 1592, 1624, 1624, 2328, 2328, 3184, 3184, 3202, 3202, 3214, 3214, 3219, 3219], "q = (1/2, 0, 0)": [45, 45, 75, 76, 77, 86, 93, 95, 101, 102, 107, 114, 114, 118, 120, 126, 143, 145, 152, 153, 163, 175, 178, 180, 189, 205, 207, 221, 239, 254, 255, 255, 276, 295, 389, 389, 436, 440, 519, 521, 570, 571, 574, 577, 665, 665, 703, 705, 810, 811, 819, 821, 910, 911, 973, 976, 1003, 1004, 1046, 1046, 1070, 1071, 1140, 1140, 1209, 1209, 1242, 1242, 1315, 1315, 1354, 1354, 1436, 1436, 1499, 1499, 1591, 1591, 1620, 1620, 2324, 2324, 3183, 3183, 3202, 3202, 3212, 3212, 3220, 3220], "q = (1/2, 1/2, 0)": [45, 51, 72, 81, 81, 82, 91, 93, 97, 102, 108, 112, 120, 124, 127, 134, 147, 152, 155, 155, 165, 172, 175, 177, 189, 203, 214, 224, 240, 253, 254, 256, 276, 296, 383, 384, 431, 438, 519, 521, 570, 571, 573, 574, 661, 661, 699, 701, 814, 814, 817, 819, 917, 917, 974, 977, 1000, 1002, 1048, 1048, 1067, 1067, 1139, 1140, 1213, 1213, 1242, 1242, 1316, 1316, 1357, 1357, 1437, 1437, 1494, 1495, 1590, 1590, 1621, 1621, 2324, 2324, 3183, 3183, 3202, 3202, 3214, 3214, 3219, 3219], "q = (1/2, 0, 1/2)": [45, 45, 76, 76, 78, 78, 97, 97, 105, 105, 105, 105, 116, 116, 124, 124, 144, 144, 156, 156, 165, 165, 176, 176, 206, 206, 207, 207, 247, 247, 255, 255, 288, 288, 389, 389, 438, 438, 520, 520, 570, 570, 575, 575, 665, 665, 704, 704, 811, 811, 820, 820, 911, 911, 975, 975, 1003, 1003, 1046, 1046, 1070, 1070, 1140, 1140, 1209, 1209, 1242, 1242, 1315, 1315, 1354, 1354, 1436, 1436, 1499, 1499, 1591, 1591, 1620, 1620, 2324, 2324, 3183, 3183, 3202, 3202, 3212, 3212, 3220, 3220], "q = (1/2, 1/2, 1/2)": [48, 48, 80, 80, 81, 81, 92, 92, 105, 105, 106, 106, 121, 121, 127, 127, 149, 149, 154, 154, 169, 169, 176, 176, 208, 208, 209, 209, 247, 247, 254, 254, 288, 288, 383, 383, 435, 435, 520, 520, 570, 570, 574, 574, 661, 661, 700, 700, 814, 814, 818, 818, 917, 917, 975, 975, 1001, 1001, 1048, 1048, 1067, 1067, 1140, 1140, 1213, 1213, 1242, 1242, 1316, 1316, 1357, 1357, 1437, 1437, 1495, 1495, 1590, 1590, 1621, 1621, 2324, 2324, 3183, 3183, 3202, 3202, 3214, 3214, 3219, 3219]}, "dispersion_cm-1": {"(ζ, 0, 0)": {"ζ = 0": [0, 0, 0, 13, 33, 53, 59, 69, 71, 82, 96, 105, 112, 114, 115, 116, 133, 137, 150, 161, 161, 164, 172, 175, 187, 198, 208, 238, 238, 242, 243, 259, 276, 302, 381, 382, 429, 435, 521, 523, 567, 568, 570, 571, 666, 667, 697, 703, 802, 805, 821, 823, 907, 907, 969, 969, 999, 999, 1049, 1049, 1073, 1073, 1142, 1143, 1211, 1211, 1243, 1243, 1321, 1321, 1356, 1356, 1437, 1437, 1501, 1502, 1593, 1593, 1622, 1625, 2328, 2329, 3183, 3184, 3202, 3202, 3213, 3213, 3221, 3221], "ζ = 1/4*": [27, 33, 52, 64, 70, 70, 78, 80, 87, 92, 103, 106, 118, 121, 124, 126, 130, 133, 144, 160, 165, 171, 174, 180, 196, 200, 202, 229, 240, 248, 249, 257, 276, 298, 385, 386, 433, 437, 520, 522, 570, 571, 571, 573, 666, 666, 701, 704, 807, 808, 820, 822, 909, 909, 971, 973, 1001, 1002, 1047, 1048, 1072, 1072, 1141, 1141, 1210, 1210, 1242, 1243, 1318, 1318, 1355, 1355, 1436, 1436, 1500, 1500, 1592, 1592, 1621, 1622, 2326, 2326, 3183, 3183, 3202, 3202, 3213, 3213, 3220, 3220], "ζ = 1/2": [45, 45, 75, 76, 77, 86, 93, 95, 101, 102, 107, 114, 114, 118, 120, 126, 143, 145, 152, 153, 163, 175, 178, 180, 189, 205, 207, 221, 239, 254, 255, 255, 276, 295, 389, 389, 436, 440, 519, 521, 570, 571, 574, 577, 665, 665, 703, 705, 810, 811, 819, 821, 910, 911, 973, 976, 1003, 1004, 1046, 1046, 1070, 1071, 1140, 1140, 1209, 1209, 1242, 1242, 1315, 1315, 1354, 1354, 1436, 1436, 1499, 1499, 1591, 1591, 1620, 1620, 2324, 2324, 3183, 3183, 3202, 3202, 3212, 3212, 3220, 3220]}, "(0, ζ, 0)": {"ζ = 0": [0, 0, 0, 13, 33, 53, 56, 69, 71, 83, 96, 105, 112, 114, 116, 119, 133, 137, 150, 155, 161, 167, 172, 175, 177, 187, 210, 238, 238, 239, 243, 259, 276, 304, 381, 382, 429, 433, 521, 523, 566, 568, 571, 571, 666, 667, 697, 697, 802, 802, 821, 823, 907, 907, 969, 969, 999, 999, 1049, 1049, 1073, 1073, 1142, 1143, 1211, 1212, 1243, 1243, 1321, 1321, 1356, 1356, 1437, 1439, 1501, 1502, 1593, 1593, 1622, 1625, 2328, 2329, 3183, 3184, 3202, 3202, 3213, 3213, 3221, 3221], "ζ = 1/4*": [3, 22, 22, 27, 33, 55, 59, 67, 73, 79, 97, 103, 115, 115, 120, 120, 134, 137, 148, 156, 160, 167, 174, 176, 178, 187, 209, 238, 240, 240, 244, 258, 276, 304, 379, 379, 428, 433, 521, 523, 566, 568, 570, 572, 664, 665, 696, 696, 803, 804, 821, 822, 908, 908, 969, 970, 998, 998, 1050, 1051, 1071, 1071, 1142, 1142, 1215, 1217, 1243, 1244, 1322, 1322, 1357, 1357, 1438, 1440, 1498, 1499, 1592, 1593, 1623, 1624, 2328, 2329, 3183, 3184, 3202, 3202, 3214, 3214, 3220, 3220], "ζ = 1/2": [3, 10, 29, 40, 43, 57, 61, 65, 75, 77, 99, 100, 116, 118, 121, 124, 132, 139, 146, 158, 158, 168, 175, 178, 178, 187, 208, 238, 240, 241, 244, 257, 277, 304, 377, 377, 427, 432, 521, 523, 565, 567, 570, 572, 662, 662, 695, 695, 804, 805, 820, 821, 910, 910, 969, 970, 998, 998, 1051, 1053, 1069, 1069, 1141, 1142, 1218, 1222, 1244, 1244, 1322, 1323, 1358, 1358, 1438, 1440, 1496, 1496, 1592, 1592, 1624, 1624, 2328, 2328, 3183, 3184, 3202, 3202, 3214, 3214, 3219, 3219]}, "(0, 0, ζ)": {"ζ = 0": [0, 0, 0, 13, 34, 53, 56, 69, 71, 82, 96, 105, 112, 115, 115, 116, 137, 137, 151, 155, 161, 164, 173, 175, 177, 187, 208, 238, 238, 239, 242, 262, 276, 302, 381, 382, 429, 433, 521, 523, 566, 568, 570, 571, 667, 667, 697, 697, 802, 802, 821, 823, 907, 907, 969, 969, 999, 999, 1049, 1050, 1073, 1073, 1143, 1143, 1211, 1212, 1243, 1244, 1321, 1321, 1356, 1356, 1437, 1437, 1502, 1502, 1593, 1594, 1624, 1625, 2329, 2330, 3184, 3184, 3202, 3202, 3213, 3213, 3221, 3221], "ζ = 1/4*": [5, 12, 13, 25, 33, 54, 56, 63, 72, 80, 97, 103, 113, 115, 115, 116, 137, 137, 152, 157, 160, 161, 174, 176, 179, 185, 212, 234, 238, 239, 244, 257, 283, 299, 381, 382, 429, 433, 521, 523, 567, 568, 570, 571, 667, 667, 697, 697, 802, 802, 822, 823, 907, 907, 969, 969, 999, 999, 1049, 1050, 1073, 1073, 1143, 1143, 1211, 1211, 1244, 1244, 1321, 1321, 1356, 1356, 1437, 1437, 1502, 1502, 1593, 1593, 1624, 1624, 2329, 2329, 3184, 3184, 3202, 3202, 3213, 3213, 3221, 3221], "ζ = 1/2": [9, 9, 24, 24, 49, 49, 55, 55, 76, 76, 100, 100, 114, 114, 115, 115, 137, 137, 155, 155, 159, 159, 175, 175, 182, 182, 223, 223, 239, 239, 249, 249, 292, 292, 381, 381, 431, 431, 522, 522, 567, 567, 571, 571, 667, 667, 697, 697, 802, 802, 822, 822, 907, 907, 969, 969, 999, 999, 1049, 1049, 1073, 1073, 1143, 1143, 1211, 1211, 1244, 1244, 1321, 1321, 1356, 1356, 1437, 1437, 1502, 1502, 1593, 1593, 1624, 1624, 2329, 2329, 3184, 3184, 3202, 3202, 3213, 3213, 3220, 3220]}}, "density_of_states": {"bin_width_cm-1": 200, "percent_of_modes": [28, 12, 9, 4, 10, 8, 9, 7, 2, 0, 0, 2, 0, 0, 0, 2, 7]}, "mean_frequency_cm-1": 901, "mean_frequency_by_element_cm-1": {"Ni": 187, "C": 849, "N": 677, "H": 1667, "Br": 106}, "debye_temperature_of_the_mean_frequency_K": 1728, "widest_gap_cm-1": 853, "branch_groups": [{"branches": 32, "range_cm-1": [0, 262], "kinetic_energy_percent": {"Br": 37, "C": 29, "Ni": 18, "N": 12}}, {"branches": 2, "range_cm-1": [276, 304], "kinetic_energy_percent": {"N": 65, "C": 20, "Ni": 10}}, {"branches": 2, "range_cm-1": [377, 389], "kinetic_energy_percent": {"C": 64, "H": 24, "N": 12}}, {"branches": 2, "range_cm-1": [427, 440], "kinetic_energy_percent": {"C": 48, "N": 35, "H": 16}}, {"branches": 2, "range_cm-1": [519, 523], "kinetic_energy_percent": {"C": 60, "N": 34}}, {"branches": 4, "range_cm-1": [565, 577], "kinetic_energy_percent": {"C": 80, "N": 12}}, {"branches": 2, "range_cm-1": [661, 667], "kinetic_energy_percent": {"C": 68, "N": 26}}, {"branches": 2, "range_cm-1": [695, 705], "kinetic_energy_percent": {"H": 47, "C": 36, "N": 17}}, {"branches": 4, "range_cm-1": [802, 823], "kinetic_energy_percent": {"C": 47, "H": 33, "N": 19}}, {"branches": 2, "range_cm-1": [907, 917], "kinetic_energy_percent": {"H": 64, "C": 34}}, {"branches": 2, "range_cm-1": [969, 977], "kinetic_energy_percent": {"H": 70, "C": 30}}, {"branches": 2, "range_cm-1": [997, 1004], "kinetic_energy_percent": {"H": 69, "C": 31}}, {"branches": 2, "range_cm-1": [1046, 1053], "kinetic_energy_percent": {"C": 86, "H": 11}}, {"branches": 2, "range_cm-1": [1067, 1073], "kinetic_energy_percent": {"C": 38, "H": 38, "N": 24}}, {"branches": 2, "range_cm-1": [1139, 1143], "kinetic_energy_percent": {"H": 66, "C": 31}}, {"branches": 2, "range_cm-1": [1209, 1222], "kinetic_energy_percent": {"H": 67, "C": 28}}, {"branches": 2, "range_cm-1": [1242, 1244], "kinetic_energy_percent": {"C": 61, "H": 28, "N": 11}}, {"branches": 2, "range_cm-1": [1315, 1323], "kinetic_energy_percent": {"C": 66, "N": 26}}, {"branches": 2, "range_cm-1": [1354, 1358], "kinetic_energy_percent": {"H": 75, "C": 25}}, {"branches": 2, "range_cm-1": [1436, 1440], "kinetic_energy_percent": {"C": 45, "H": 34, "N": 22}}, {"branches": 2, "range_cm-1": [1494, 1502], "kinetic_energy_percent": {"C": 56, "H": 39}}, {"branches": 2, "range_cm-1": [1590, 1594], "kinetic_energy_percent": {"C": 77, "H": 15}}, {"branches": 2, "range_cm-1": [1620, 1625], "kinetic_energy_percent": {"C": 81, "H": 11}}, {"branches": 2, "range_cm-1": [2324, 2330], "kinetic_energy_percent": {"C": 61, "N": 39}}, {"branches": 2, "range_cm-1": [3183, 3184], "kinetic_energy_percent": {"H": 91}}, {"branches": 2, "range_cm-1": [3202, 3202], "kinetic_energy_percent": {"H": 92}}, {"branches": 4, "range_cm-1": [3212, 3221], "kinetic_energy_percent": {"H": 92}}], "zero_point_energy_meV_per_atom": 167.5, "vibrational_free_energy_meV_per_atom": {"50 K": 167, "100 K": 165, "200 K": 156, "298 K": 142, "600 K": 76, "1000 K": -55}, "vibrational_entropy_J_per_K_mol_atoms": {"50 K": 2.1, "100 K": 5.6, "200 K": 11.4, "298 K": 15.8, "600 K": 26.3, "1000 K": 36.1}, "isochoric_heat_capacity_J_per_K_mol_atoms": {"50 K": 3.4, "100 K": 6.6, "200 K": 10.0, "298 K": 12.4, "600 K": 17.5, "1000 K": 20.7}, "isochoric_specific_heat_at_298_K_J_per_g_K": 0.577, "mean_on_site_force_constant_N_per_m": {"Ni": 143, "C": 817, "N": 678, "H": 232, "Br": 64}, "rms_displacement_along_one_axis_at_298_K_Å": null, "rms_displacement_along_one_axis_at_0_K_Å": null, "rms_displacement_by_axis_at_298_K_Å": null}, "ground_state": {"method": "r²SCAN+rVV10", "program": "dft", "energy_above_hull_meV_per_atom": 246, "magnetic_order": "ferromagnetic", "kind_of_order_is_decided_in_this_method": false}, "notes_on_the_results": {"notes": ["The mode of 3 cm⁻¹ at q = (0, 1/2, 0) is within the calculation's noise of zero, and so might be imaginary.", "The optical frequencies at Γ are without the shift of the longitudinal modes, which takes none above the highest.", "The zone's boundary is listed only where a wave doubles the cell. The softest mode there has 59% of its kinetic energy on Br, 16% on Ni and 15% on C.", "A mode at Γ or on the zone's boundary is too soft, beside the calculation's noise, to be sure of its frequency or that it's real, so the displacements are unsettled and may be far off, and the sums at 50 to 200 K are less sure than the rest.", "The forces are those of its calculated ferromagnetic order at 0 K.", "The remaining notes are on the crystal's structure and ground state.", "The magnetic order is undecided, since the lowest states are too close to rank with confidence."]}, "run_times": {"this_property": ["r²SCAN+rVV10 single point, 263 runs (spin-polarised): from 39 s (30 atoms, 96 k-points) to 2.8 min (60 atoms, 48 k-points) on 16 vCPUs, summing to 7.0 h.", "PBEsol+U single point (30 atoms, 24 k-points, spin-polarised): 26 s on 4 vCPUs (AMD EPYC).", "PBEsol+U relaxation, 2 runs (30 atoms, spin-polarised): 28 s (100 k-points, 2 steps) and 29 s (24 k-points, 9 steps) on 16 vCPUs (AMD EPYC).", "PBEsol+U single point with band energies, 3 runs (30 atoms, 100 k-points, spin-polarised): from 25 s (bands at 10 k-points) to 38 s (bands at 59 k-points) on 16 vCPUs (AMD EPYC), summing to 96 s.", "PBEsol+U DFPT permittivity and Born charges with their ground state (30 atoms, 36 k-points, further k-points of its own for the field's response, spin-polarised): 75 s on 16 vCPUs (AMD EPYC).", "phonopy, phonon spectrum and thermal properties from given force constants (30 atoms): 11 s on 4 vCPUs (Intel Xeon).", "phonopy, phonon density of states from given force constants (30 atoms): 2 s on 4 vCPUs (Intel Xeon).", "phonopy, phonon dispersion from given force constants (30 atoms): 2 s on 4 vCPUs (Intel Xeon).", "Together these used 114 vCPU-hours."]}}